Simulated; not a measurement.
{"material": "amorphous SiO₂/largely crystalline HfO₂ with an oxide layer of 75% Sr and 25% Eu", "family": "dipole layers between amorphous silica and largely crystalline hafnia", "design": {"dopant": "Eu", "codopant": "Sr", "share": 75}, "added_cations_1e14_per_cm2": {"Eu": 1.81, "Sr": 5.44}, "method": "Learned potentials made this structure. NEP89 quenched the two films, and PET-MAD relaxed them, and then, with every mass set to 25 u, melted the middle of the stack at 5000 K, held it at 3200 K for 4.5 ps, cooled it to 1400 K in 9 ps and then to 100 K, and relaxed it. r²SCAN in VASP at 420 eV (PAW, Γ point, dipole correction) then relaxed it for up to 12 steps, towards 0.12 eV/Å. Atoms tagged 0 stayed where the potentials put them, and those tagged 2 moved as one body. A threshold shift is the vacuum step of a blank, which is the same stack with a layer of HfO₂, less this stack's. The learned potential is poor for open 4f shells, so it melted Y in place of Eu, and only the DFT relaxation tells the two apart. There Eu is trivalent, with its 4f electrons held in the core, so their levels are left out of the gap. Our DFT code has no PAW file of Eu, Gd or Yb with 4f in the core, so VASP calculated these cells. The undoped ones are our DFT code's.", "check_against_measurements": "This method missed its check: for six elements, differences between mean shifts were 0.32 V off, where 0.25 was allowed and predicting no change gives 0.44. That supports a large change's direction, and not its size. The other quantities are unchecked. No measured shift was compared for Eu. Measured with Sr alone, in other stacks: the most negative of five caps of unknown dose (Kirsch et al., Applied Physics Letters, 2008), whose shifts were 0.25 to 0.6 V in size (Sivasubramani et al., VLSI Symposium 2007).", "limits": "There is no silicon channel, gate metal or fixed charge, and the layer was put at the interface by hand. The potentials have no explicit long-range electrostatics. PET-MAD's energies favour large dipoles more than r²SCAN's do, so it probably exaggerates differences between layers. The slab's free faces can set its gap. The melt's height is fixed by an assumed volume for each oxide, which the added thickness mostly repeats.", "note": "This is one small glass. Its step scatters from glass to glass by 0.6 to 1.2 V, depending on the layer, so only the mean of many is a prediction. A state's shares are of its weight inside VASP's PAW spheres, and another division would give other shares.", "zero_of_the_shifts": "The blank only adds HfO₂ to HfO₂, which should shift nothing, yet its vacuum step lies 0.26 ± 0.05 V from that of the stack with no layer, for an unknown cause. So the zero of these shifts is unsure by about that much, and those from the blank were mostly more negative than the measured ones.", "threshold_shift_of_all_cells_V": {"mean": -1.008, "standard_error": 0.083, "cells": 128, "mean_from_the_stack_with_no_layer": -0.743}, "r2SCAN": {"vacuum_step_hafnia_less_silica_eV": -1.389, "slab_gap_eV": 3.981, "highest_filled_state_shares": {"Si": 0.01, "O": 0.97, "Hf": 0.0, "Sr": 0.01, "Eu": 0.0}, "lowest_empty_state_shares": {"Si": 0.0, "O": 0.15, "Hf": 0.84, "Sr": 0.0, "Eu": 0.0}, "threshold_shift_V": -0.394, "largest_force_left_eV_per_angstrom": 0.374, "dopants": {"Eu": {"effective_coordination_number": 4.35, "oxygen_bond_angstrom": 2.258, "share_of_its_oxygens_on_Si": 0.89, "share_of_its_oxygens_on_Hf": 0.22}, "Sr": {"effective_coordination_number": 4.86, "oxygen_bond_angstrom": 2.5, "share_of_its_oxygens_on_Si": 0.63, "share_of_its_oxygens_on_Hf": 0.53}}, "Si_O_Si_bridges": 39, "oxygens_on_one_Si": 18, "O_O_bonds": 0}, "structure_from_the_learned_potentials": {"cell_angstrom": [10.5, 10.5, 29.0], "elements": "Si Si Si O O Si O Si O O O O O Si O Si O Si O O O Si O O Si O O O O O Si Si Si O Si Si O Si O O O O Si O Si O O O O O Si Si O O O Si Si O O O Si O O Si O O O O O O O O O O Hf O Hf Hf Hf O O Hf O O O O O O Hf Hf O Hf Hf O O Hf Hf O O Hf Hf Hf O O O Hf O Hf O Hf Hf O O O O O Hf O O Hf O O O O O O O O O O Hf O O O O O Hf O O Hf O O O Hf O O Sr O Eu Sr O O Eu O O Sr O O Sr Sr Sr", "tags": "01111111100001010101110111110010001100111110011111000000000100001001011121112222112112211221212212122121211122121112112211112121121122212122222111111111111111111", "positions_angstrom": [[6.223, 4.49, 6.418], [6.626, 4.622, 9.453], [8.428, 2.972, 10.939], [3.85, 4.75, 12.003], [8.383, 9.6, 12.711], [4.824, 6.049, 11.424], [1.034, 4.708, 9.395], [9.45, 0.175, 12.09], [10.251, 3.846, 14.136], [4.187, 0.811, 5.767], [7.568, 8.087, 5.869], [6.368, 3.982, 7.946], [7.666, 4.291, 5.67], [4.631, 6.279, 15.611], [9.73, 7.758, 7.35], [3.584, 0.488, 11.46], [4.166, 2.169, 7.961], [8.756, 4.427, 13.753], [9.373, 4.705, 7.604], [8.704, 4.104, 12.107], [0.986, 6.008, 20.263], [0.935, 3.658, 15.198], [4.89, 8.663, 6.222], [0.076, 0.592, 13.192], [6.862, 7.836, 16.746], [7.755, 5.682, 9.667], [5.884, 7.362, 15.51], [6.499, 9.364, 10.421], [3.679, 10.112, 8.061], [10.27, 10.38, 7.078], [6.91, 9.426, 8.889], [9.988, 9.17, 8.091], [6.169, 7.696, 6.678], [6.127, 0.39, 8.243], [2.281, 7.558, 12.433], [3.104, 4.98, 13.45], [9.416, 6.224, 5.32], [9.2, 7.764, 5.815], [9.478, 3.124, 9.729], [6.141, 6.72, 12.046], [6.038, 8.984, 17.691], [10.301, 10.035, 10.826], [1.139, 9.253, 10.359], [8.571, 9.499, 8.768], [10.389, 3.931, 8.617], [3.708, 7.293, 11.626], [8.598, 1.482, 11.572], [6.913, 3.27, 10.386], [1.145, 7.851, 11.257], [8.177, 8.672, 16.332], [9.216, 4.729, 5.974], [3.746, 9.859, 6.441], [6.428, 7.874, 8.301], [5.076, 3.48, 5.812], [2.205, 9.547, 5.9], [0.645, 10.102, 5.744], [0.906, 2.618, 6.075], [0.977, 9.071, 8.712], [0.717, 1.18, 5.272], [5.123, 5.271, 9.986], [3.995, 2.358, 6.341], [5.842, 6.102, 6.379], [2.51, 2.918, 5.949], [4.596, 0.791, 8.724], [4.433, 1.166, 10.245], [0.59, 2.769, 7.695], [10.373, 3.712, 5.398], [2.521, 9.974, 10.728], [10.183, 8.895, 5.049], [4.855, 5.131, 16.699], [4.513, 10.259, 12.525], [1.963, 6.117, 13.181], [9.708, 4.63, 22.129], [4.388, 0.801, 20.312], [8.09, 4.817, 18.651], [3.375, 0.138, 15.394], [0.959, 0.495, 22.422], [6.208, 8.404, 23.518], [2.704, 3.157, 23.521], [6.208, 9.877, 22.129], [2.682, 0.845, 18.321], [9.687, 2.109, 19.752], [6.207, 1.905, 21.936], [7.876, 0.804, 20.062], [2.845, 8.907, 17.811], [4.456, 1.86, 23.894], [0.958, 1.865, 23.894], [4.227, 8.728, 19.951], [6.205, 2.294, 19.874], [9.708, 3.159, 23.521], [2.709, 9.88, 22.135], [9.773, 7.351, 19.832], [6.205, 3.156, 23.52], [0.936, 0.751, 20.23], [0.958, 7.113, 23.894], [9.711, 8.408, 23.523], [2.553, 8.933, 15.704], [2.708, 1.908, 21.935], [7.657, 1.01, 16.5], [4.457, 0.494, 22.42], [4.455, 5.742, 22.414], [7.749, 10.403, 18.086], [6.211, 7.154, 21.932], [0.69, 9.308, 16.385], [7.954, 1.861, 23.892], [1.054, 10.116, 18.375], [0.918, 4.799, 16.325], [2.66, 2.192, 19.855], [7.959, 7.111, 23.888], [0.957, 5.747, 22.418], [4.26, 4.748, 18.598], [0.954, 4.308, 23.947], [8.143, 6.016, 20.258], [4.419, 3.304, 20.076], [4.391, 6.036, 20.17], [4.456, 4.302, 23.942], [0.968, 4.729, 18.455], [0.902, 3.286, 19.971], [9.714, 1.91, 21.937], [2.708, 8.406, 23.521], [5.908, 1.008, 18.316], [6.273, 3.848, 18.37], [0.951, 8.547, 19.611], [2.703, 3.534, 18.231], [7.956, 4.303, 23.943], [8.548, 8.728, 19.187], [9.71, 9.88, 22.134], [8.007, 3.324, 20.118], [9.628, 3.575, 18.21], [6.207, 4.627, 22.129], [2.727, 7.388, 19.768], [9.853, 6.15, 18.189], [4.459, 7.109, 23.887], [2.706, 7.157, 21.934], [9.718, 7.159, 21.935], [9.788, 0.648, 18.175], [7.956, 5.742, 22.416], [2.625, 6.065, 18.29], [2.704, 4.63, 22.132], [7.957, 0.492, 22.421], [4.46, 9.55, 23.946], [7.956, 9.552, 23.946], [0.96, 9.556, 23.951], [4.346, 10.14, 18.596], [2.184, 8.671, 13.613], [8.886, 6.042, 13.839], [6.355, 7.659, 19.757], [2.781, 1.77, 12.016], [2.088, 1.189, 13.961], [9.97, 6.938, 15.791], [4.436, 5.452, 14.231], [3.291, 7.123, 15.76], [6.237, 8.943, 12.403], [7.637, 3.712, 14.62], [7.159, 6.501, 17.641], [8.899, 6.583, 11.403], [2.368, 3.729, 14.212], [0.976, 2.106, 15.611], [2.989, 3.556, 9.968], [9.522, 0.426, 15.354], [6.125, 2.749, 16.054]]}, "structure_after_r2SCAN": {"cell_angstrom": [10.5, 10.5, 29.0], "elements": "Si Si Si O O Si O Si O O O O O Si O Si O Si O O O Si O O Si O O O O O Si Si Si O Si Si O Si O O O O Si O Si O O O O O Si Si O O O Si Si O O O Si O O Si O O O O O O O O O O Hf O Hf Hf Hf O O Hf O O O O O O Hf Hf O Hf Hf O O Hf Hf O O Hf Hf Hf O O O Hf O Hf O Hf Hf O O O O O Hf O O Hf O O O O O O O O O O Hf O O O O O Hf O O Hf O O O Hf O O Sr O Eu Sr O O Eu O O Sr O O Sr Sr Sr", "tags": "01111111100001010101110111110010001100111110011111000000000100001001011121112222112112211221212212122121211122121112112211112121121122212122222111111111111111111", "positions_angstrom": [[6.223, 4.49, 6.418], [6.656, 4.574, 9.458], [8.433, 2.859, 10.928], [3.822, 4.756, 11.896], [8.362, 9.332, 12.485], [4.844, 6.027, 11.376], [1.016, 4.724, 9.395], [9.403, 0.035, 12.102], [10.307, 3.518, 14.146], [4.187, 0.811, 5.767], [7.568, 8.087, 5.869], [6.368, 3.982, 7.946], [7.666, 4.291, 5.67], [4.522, 6.068, 15.565], [9.73, 7.758, 7.35], [3.554, 0.539, 11.434], [4.166, 2.169, 7.961], [8.806, 4.134, 13.81], [9.373, 4.705, 7.604], [8.687, 3.928, 12.162], [0.803, 5.786, 20.2], [1.106, 3.561, 15.13], [4.89, 8.663, 6.222], [-0.11, 0.403, 13.347], [6.682, 7.589, 16.783], [7.807, 5.603, 9.72], [5.757, 7.157, 15.511], [6.377, 9.39, 10.381], [3.679, 10.112, 8.061], [10.27, 10.38, 7.078], [6.901, 9.432, 8.881], [9.988, 9.17, 8.091], [6.169, 7.696, 6.678], [6.127, 0.39, 8.243], [2.316, 7.581, 12.405], [3.109, 4.988, 13.354], [9.416, 6.224, 5.32], [9.2, 7.764, 5.815], [9.497, 3.076, 9.734], [6.175, 6.644, 12.025], [5.839, 8.748, 17.674], [10.398, 10.092, 10.848], [1.178, 9.258, 10.34], [8.571, 9.499, 8.768], [10.389, 3.931, 8.617], [3.779, 7.323, 11.646], [8.568, 1.361, 11.57], [6.924, 3.199, 10.368], [1.198, 7.86, 11.228], [8.02, 8.411, 16.457], [9.216, 4.729, 5.974], [3.746, 9.859, 6.441], [6.428, 7.874, 8.301], [5.076, 3.48, 5.812], [2.205, 9.547, 5.9], [0.645, 10.102, 5.744], [0.906, 2.618, 6.075], [0.977, 9.071, 8.712], [0.717, 1.18, 5.272], [5.16, 5.255, 9.946], [3.995, 2.358, 6.341], [5.842, 6.102, 6.379], [2.51, 2.918, 5.949], [4.596, 0.791, 8.724], [4.41, 1.225, 10.238], [0.59, 2.769, 7.695], [10.373, 3.712, 5.398], [2.589, 9.945, 10.69], [10.183, 8.895, 5.049], [4.664, 4.883, 16.625], [4.442, 10.385, 12.588], [1.973, 6.136, 13.109], [9.525, 4.43, 22.059], [4.231, 0.598, 20.242], [7.913, 4.582, 18.603], [3.481, -0.174, 15.578], [0.776, 0.295, 22.352], [6.025, 8.203, 23.449], [2.521, 2.957, 23.451], [6.025, 9.677, 22.06], [2.496, 0.61, 18.296], [9.504, 1.881, 19.693], [6.025, 1.705, 21.866], [7.719, 0.588, 20.002], [2.681, 8.639, 17.832], [4.273, 1.66, 23.824], [0.775, 1.665, 23.824], [4.051, 8.53, 19.902], [6.046, 2.055, 19.805], [9.525, 2.959, 23.451], [2.526, 9.68, 22.065], [9.595, 7.118, 19.778], [6.022, 2.956, 23.451], [0.735, 0.535, 20.17], [0.775, 6.913, 23.825], [9.528, 8.208, 23.453], [2.495, 8.714, 15.784], [2.525, 1.707, 21.866], [7.414, 0.649, 16.319], [4.275, 0.293, 22.351], [4.273, 5.542, 22.344], [7.612, 10.14, 17.944], [6.028, 6.954, 21.862], [0.626, 9.246, 16.329], [7.771, 1.66, 23.822], [0.865, 9.902, 18.325], [0.845, 4.645, 16.292], [2.49, 1.984, 19.793], [7.776, 6.91, 23.818], [0.774, 5.546, 22.348], [4.101, 4.531, 18.552], [0.771, 4.107, 23.878], [7.968, 5.787, 20.207], [4.259, 3.082, 20.003], [4.221, 5.822, 20.112], [4.274, 4.101, 23.872], [0.807, 4.518, 18.409], [0.717, 3.061, 19.894], [9.531, 1.709, 21.868], [2.526, 8.206, 23.451], [5.776, 0.77, 18.254], [6.107, 3.597, 18.303], [0.759, 8.302, 19.515], [2.536, 3.327, 18.204], [7.773, 4.103, 23.874], [8.393, 8.511, 19.158], [9.527, 9.68, 22.064], [7.843, 3.104, 20.048], [9.454, 3.329, 18.11], [6.024, 4.427, 22.059], [2.56, 7.19, 19.704], [9.663, 5.911, 18.134], [4.276, 6.908, 23.818], [2.524, 6.957, 21.864], [9.536, 6.959, 21.865], [9.608, 0.475, 18.084], [7.774, 5.542, 22.347], [2.466, 5.845, 18.252], [2.522, 4.429, 22.062], [7.775, 0.292, 22.351], [4.277, 9.35, 23.876], [7.774, 9.352, 23.877], [0.777, 9.355, 23.881], [4.184, 9.939, 18.536], [2.222, 8.689, 13.596], [8.871, 5.735, 13.991], [6.185, 7.475, 19.738], [2.642, 1.731, 12.014], [2.076, 0.719, 13.918], [9.884, 6.911, 15.816], [4.482, 5.38, 14.11], [3.15, 6.873, 15.695], [6.153, 8.902, 12.397], [7.783, 3.271, 14.698], [6.913, 6.238, 17.67], [8.798, 6.492, 11.567], [2.42, 3.774, 14.138], [1.299, 2.026, 15.572], [2.946, 3.536, 9.918], [9.454, 1.291, 15.47], [5.918, 2.45, 15.981]]}, "run_times": ["melt and quench of 2 cells with the learned potential PET-MAD, 64 runs (161 atoms): 1,931 to 5,747 s each on 4 vCPUs (AMD EPYC, Intel Xeon).", "r²SCAN relaxation in VASP, 128 runs (161 atoms): 1,063 to 5,224 s each on 16 vCPUs (AMD EPYC, Intel Xeon).", "HSE06 single point in VASP, 4 runs (161 atoms): 1,303 to 2,457 s each on 16 vCPUs (AMD EPYC, Intel Xeon)."]}